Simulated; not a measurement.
{"conductor": "CoSi2 (fluorite)", "space_group": "Fm-3m (225)", "shape": "a free-standing wire along [110]", "atoms_in_the_bare_cut's_repeat": "Co14Si27", "nominal_diameter_nm_at_r²SCAN's_lattice": 1.32, "series": ["The wires of CoSi2 (fluorite) along [110]", "Conductors' bare wires of about 1.25 nm in diameter"], "about": "The ballistic conductance counts the channels that are open along the current, with the atoms at rest. It's the most that this perfect periodic structure could pass, with ideal contacts, and isn't a resistivity: a real line conducts far less once it's longer than a mean free path, and roughness can scatter its surface's states most.", "method": "Plane-wave PAW DFT in VASP, in r²SCAN, PBEsol and RPBE, at 450 eV, with the datasets Si and Co, about 11 Å of vacuum and no dipole correction. The structure is r²SCAN's, and in PBEsol and RPBE it's scaled evenly to that method's own bulk volume, without being relaxed again. The self-consistent run, which gives the work function, has a Gaussian smearing of 0.06 eV, and k-points that span 60 Å or more. In its fixed potential we took the bands and their slopes at 51 k-points in r²SCAN, on a mesh that is 3 times as fine near the Fermi level. Our own script then continued each level linearly across its cell of that mesh, found the chemical potential at 300 K, and averaged the number of open channels over the electrons' energies. The bulk's values are calculated likewise, along the same direction. The nominal diameter and cross-section are those of a cylinder that holds the conductor's atoms at the bulk's mean volume for an atom. The excess energy is at 0 K, over as much of the bulk crystal as its atoms make, with the rest as Co metal. That is a lower bound, as the conductor may form a richer compound before it can stand beside that element. 1 fΩ m² is 10⁻¹⁵ Ω m², and one quantum is 77.5 µS.", "structure_found_by": "Of the round cuts of about this diameter through the crystal, we took the one that breaks the fewest bonds for its girth and keeps near the formula, by a count of bonds and not by DFT. It keeps r²SCAN's bulk lattice along its axis, in the shortest repeat. PBEsol relaxed all its atoms, both as cut and from a shaken start with no symmetry. The shaken one ended no lower, to within 11 meV, so r²SCAN then relaxed the other. Longer repeats and other packings weren't searched, so it needn't be the lowest form, and a real wire might reconstruct or break up. r²SCAN's relaxation has 0.1 eV of smearing, and k-points that span 40 Å or more. With those it also tried a start with parallel moments and one with mixed signs. The cell is 0.005 eV lower with moments, so it was relaxed again with them, and the other methods start from those. Each method's final run also started from larger moments, whose state is taken, with no further relaxation, if it's over 3 meV lower. Another magnetic order may be lower still.", "tests": "Our sums gave free electrons' exact conductance within 1% in one, two and three dimensions, but they can miscount at a node or a small gap, usually upwards, unless the mesh there is very fine. Several metals' bulk conductances are within about 1% of those that a second code, our DFT code, gave by another method, and CoSi's and CuAl2's within 3%. A finer mesh moved most tested bulks' by at most about 1%. In six wires, of Cu, Ru, Mo, NiAl, CoSi and NbAs, a cutoff of 600 eV, 5 Å more vacuum or denser k-points in the self-consistent run moved r²SCAN's conductance by at most 1.3%, its excess energy by 0.2% and its work function by 0.09 eV (2%). Two other settings matter more. ", "lab_check": "The conductance hasn't been checked against measurements. The work functions missed our check, on 24 clean faces of ten elements, in films of 1.5 nm or more, against Derry, Kern and Worth's recommended values (as arXiv:1902.07811 quotes them). On average r²SCAN's were 0.28 eV (5.9%) off, PBEsol's 0.20 eV (4.2%) and RPBE's 0.41 eV (8.7%), mostly too low, where our mark was 5%. Their changes between faces were 38 to 43% off, against a mark of 35%, though about 89% had the right sign.", "doubts": ["Some of these results are doubtful; see the notes after them."], "results": {"r²SCAN": {"ballistic_conductance_along": {"[110]": {"in_quanta_of_2e2_over_h": 10.0, "per_area_of_the_cross_section_per_fOhm_m2": 0.568, "the_bulk's_per_fOhm_m2": 0.799, "over_the_bulk's": 0.711, "quanta_with_the_chemical_potential_shifted_by_eV": {"-0.2": 10.7, "-0.1": 10.7, "+0.1": 10.0, "+0.2": 10.9}, "percent_in_the_up_spin": 52, "conductivity_over_the_bulk's_if_all_states_had_one_lifetime": 0.389}}, "density_of_states_at_the_chemical_potential_per_eV_and_atom_of_the_conductor": 0.399, "the_bulk's_density_of_states": 0.32, "work_function_eV": 4.68, "excess_energy_eV_per_atom": 0.474, "excess_energy_per_nominal_surface_J_m2": 2.0, "moments_in_the_atoms'_spheres_muB": {"least": -0.07, "most": 0.07, "sum": 0.02}, "another_state_of_the_spins": {"from": "larger starting moments", "the_cell's_energy_over_the_state_above_eV": 0.006, "moments_muB": {"least": -0.07, "most": 0.33, "sum": 0.5}}}, "PBEsol": {"lengths_scaled_by": 0.9999, "ballistic_conductance_along": {"[110]": {"in_quanta_of_2e2_over_h": 10.5, "per_area_of_the_cross_section_per_fOhm_m2": 0.595, "the_bulk's_per_fOhm_m2": 0.804, "over_the_bulk's": 0.74, "quanta_with_the_chemical_potential_shifted_by_eV": {"-0.2": 11.2, "-0.1": 10.5, "+0.1": 10.5, "+0.2": 10.9}, "conductivity_over_the_bulk's_if_all_states_had_one_lifetime": 0.387}}, "density_of_states_at_the_chemical_potential_per_eV_and_atom_of_the_conductor": 0.492, "the_bulk's_density_of_states": 0.337, "work_function_eV": 4.65, "excess_energy_eV_per_atom": 0.483, "excess_energy_per_nominal_surface_J_m2": 2.04, "moments_in_the_atoms'_spheres_muB": "none"}, "RPBE": {"lengths_scaled_by": 1.0134, "ballistic_conductance_along": {"[110]": {"in_quanta_of_2e2_over_h": 10.4, "per_area_of_the_cross_section_per_fOhm_m2": 0.575, "the_bulk's_per_fOhm_m2": 0.783, "over_the_bulk's": 0.734, "quanta_with_the_chemical_potential_shifted_by_eV": {"-0.2": 11.2, "-0.1": 10.5, "+0.1": 10.6, "+0.2": 10.9}, "percent_in_the_up_spin": 52, "conductivity_over_the_bulk's_if_all_states_had_one_lifetime": 0.392}}, "density_of_states_at_the_chemical_potential_per_eV_and_atom_of_the_conductor": 0.482, "the_bulk's_density_of_states": 0.354, "work_function_eV": 4.5, "excess_energy_eV_per_atom": 0.381, "excess_energy_per_nominal_surface_J_m2": 1.57, "moments_in_the_atoms'_spheres_muB": {"least": 0.0, "most": 0.05, "sum": 0.15}}}, "agreement_on_the_conductance_per_area": {"[110]": {"range_across_methods_as_percent_of_their_mean": 5, "it_is": "below the bulk's in every method"}}, "inside_the_wire": {"about": "In r²SCAN. The shares of the conductance along [110] weigh each state by its projections on the atoms' spheres, which favour d orbitals.", "a_bond_joins_atoms_of_the_ideal_cut_within_A": 2.76, "percent_of_the_bulk's_bonds_lost": 17, "mean_change_in_a_bond's_length_percent": -1.3, "widest_distance_across_between_nuclei_A": 12.3, "percent_of_atoms_that_lost_a_bond": 59, "percent_of_the_conductance_on_those": 79}, "structure_in_r²SCAN": {"repeat_A": [[3.757, 0.0, 0.0]], "currents'_directions": {"[110]": [1.0, 0.0, 0.0]}, "atoms_A": [["Si", 0.0, 6.677, 10.847], ["Si", 0.0, 4.493, 9.302], ["Co", 0.0, 4.496, 11.601], ["Co", 0.0, 6.662, 8.54], ["Si", 1.878, 5.582, 12.37], ["Si", 1.878, 7.749, 9.305], ["Co", 1.878, 7.763, 11.613], ["Si", 1.878, 3.463, 10.84], ["Si", 1.878, 5.602, 7.818], ["Co", 1.878, 3.435, 8.551], ["Si", 0.0, 8.818, 12.358], ["Si", 0.0, 4.53, 13.909], ["Si", 0.0, 8.849, 7.801], ["Si", 1.878, 7.775, 13.9], ["Si", 1.878, 9.923, 10.862], ["Si", 0.0, 2.316, 12.359], ["Si", 0.0, 6.649, 6.232], ["Co", 1.879, 5.629, 14.651], ["Co", 1.878, 9.916, 8.588], ["Si", 0.0, 2.359, 7.79], ["Si", 1.878, 1.193, 9.18], ["Si", 1.878, 3.277, 6.228], ["Co", 1.878, 1.287, 11.487], ["Co", 1.878, 5.484, 5.551], ["Si", 0.0, 6.667, 15.329], ["Si", 0.0, 10.901, 9.341], ["Co", 0.0, 11.02, 11.634], ["Co", 0.0, 8.868, 14.675], ["Co", 0.0, 2.362, 14.631], ["Co", 0.0, 8.805, 5.517], ["Si", 1.879, 3.486, 15.302], ["Si", 1.878, 9.813, 6.352], ["Si", 0.0, 0.413, 10.667], ["Si", 0.0, 4.421, 4.998], ["Si", 1.878, 1.399, 13.743], ["Si", 1.878, 7.648, 4.905], ["Co", 0.0, 0.243, 8.432], ["Co", 0.0, 2.255, 5.58], ["Si", 0.0, 10.912, 13.839], ["Si", 1.878, 9.906, 15.271], ["Si", 1.878, 11.928, 12.41]], "their_moments_muB": [0.0, 0.0, 0.0, 0.0, 0.0, 0.0, 0.0, 0.0, 0.0, 0.0, 0.0, 0.0, 0.0, 0.0, 0.0, 0.0, 0.0, 0.0, 0.0, 0.0, 0.0, 0.0, 0.0, 0.0, 0.0, 0.0, 0.0]}, "notes_on_the_results": {"doubts": ["It has moments in r²SCAN, unlike the bulk in these runs. r²SCAN tends to overestimate a metal's moments, so they may be too large or spurious.", "The methods differ by over half on the largest moment, which is part of their spread.", "Its moments gain only 5 meV, on few k-points, and weren't checked on denser ones, which removed some such gains in other wires.", "In r²SCAN two starts ended in different states of the spins. "]}, "run_times": ["r²SCAN relaxation of a bulk crystal, in VASP, 4 runs (2 to 3 atoms): 20 to 175 s each on 16 vCPUs (AMD EPYC).", "r²SCAN bands of a bulk crystal, in VASP (3 atoms): 301 s on 32 vCPUs (AMD EPYC).", "PBEsol relaxation of a bulk crystal, in VASP, 4 runs (2 to 3 atoms): 12 to 57 s each on 16 vCPUs (AMD EPYC).", "PBEsol bands of a bulk crystal, in VASP (3 atoms): 138 s on 32 vCPUs (AMD EPYC).", "RPBE relaxation of a bulk crystal, in VASP, 4 runs (2 to 3 atoms): 9 to 58 s each on 16 vCPUs (AMD EPYC).", "RPBE bands of a bulk crystal, in VASP (3 atoms): 169 s on 32 vCPUs (AMD EPYC).", "PBEsol relaxation of a wire, in VASP, 2 runs (41 atoms): 1,231 to 1,429 s each on 32 vCPUs (AMD EPYC).", "r²SCAN relaxation of a wire, in VASP, 2 runs (41 atoms): 970 to 1,190 s each on 32 vCPUs (AMD EPYC).", "r²SCAN single point of a wire, in VASP, 3 runs (41 atoms): 1,327 to 2,109 s each on 32 vCPUs (AMD EPYC, Intel Xeon).", "r²SCAN bands of a wire, in VASP (41 atoms): 7,449 s on 32 vCPUs (AMD EPYC).", "r²SCAN single point of a bulk crystal, in VASP, 2 runs (2 to 3 atoms): 71 to 202 s each on 16 vCPUs (AMD EPYC).", "PBEsol bands of a wire, in VASP (41 atoms): 4,279 s on 32 vCPUs (AMD EPYC).", "PBEsol single point of a wire, in VASP (41 atoms): 697 s on 32 vCPUs (AMD EPYC).", "PBEsol single point of a bulk crystal, in VASP, 2 runs (2 to 3 atoms): 37 to 54 s each on 16 vCPUs (AMD EPYC).", "RPBE bands of a wire, in VASP (41 atoms): 4,128 s on 32 vCPUs (AMD EPYC).", "RPBE single point of a wire, in VASP (41 atoms): 769 s on 32 vCPUs (AMD EPYC).", "RPBE single point of a bulk crystal, in VASP, 2 runs (2 to 3 atoms): 41 to 56 s each on 16 vCPUs (AMD EPYC)."]}